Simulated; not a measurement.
{"formula": "HgHfGeO5", "space_group": "C2/c", "property": "effective masses", "method": {"name": "r²SCAN without spin–orbit coupling or phonons, as the bare bands' conductivity masses, averaged over each edge's carriers at 300 K", "program": "The DFT code and BoltzTraP2 26.3.1", "known_error": "We have no test on bands as narrow as its holes', whose masses depend strongly on the functional, and whose real carriers often hop as small polarons, while in our tests the electrons' masses of 12 semiconductors were 8% off HSE06's."}, "notes": ["A carrier's mass is the harmonic mean over directions.", "The distance to the next band is the least at one k-point, among the states within 0.1 eV of the edge.", "Spin–orbit coupling on its heavy atoms can change the masses markedly.", "Coordinates of k are in the reciprocal axes of the conventional cell.", "The remaining notes are on the crystal's structure and ground state.", "The gap in r²SCAN is typically 20 to 30% too narrow, by our tests."], "values": {"electron_mass_mₑ": 0.47, "electron_masses_by_direction_mₑ": {"along b": 0.39, "at 14° from the normal to the bc plane": 0.48, "at 14° from c": 0.61}, "electron_density_of_states_mass_mₑ": 0.47, "effective_density_of_conduction_states_at_300_K_per_cm3": 8.1e+18, "conduction_bottom_at": "Γ", "distance_to_the_next_conduction_band_eV": 2.0, "hole_mass_mₑ": 3.7, "hole_masses_by_direction_mₑ": {"at 5° from the normal to the bc plane": 2.2, "along b": 4.2, "at 5° from c": 8.0}, "hole_density_of_states_mass_mₑ": 8.2, "effective_density_of_valence_states_at_300_K_per_cm3": 5.9e+20, "valence_top_at": "zone-boundary point k = (0.5, 0.5, −0.5)", "distance_to_the_next_valence_band_eV": 0.0}, "structure": {"cell": {"a": 7.437, "b": 8.835, "c": 7.809, "beta": 117.03}, "sites": [["Hg", "4e", 0, 0.3201, 0.25], ["Hf", "4a", 0, 0, 0], ["Ge", "4e", 0, 0.6674, 0.25], ["O", "4e", 0, 0.0812, 0.25], ["O", "8f", 0.0623, 0.2193, 0.603], ["O", "8f", 0.1886, 0.4646, 0.8852]], "relaxed_in": "r²SCAN", "starting_structure": "a calculated one from the Alexandria database"}, "ground_state": {"method": "r²SCAN", "program": "dft", "energy_above_hull_meV_per_atom": 48, "magnetic_order": "none"}, "run_times": {"this_property": ["r²SCAN single point with band energies, 5 runs (16 atoms, 36 k-points): from 8 s (bands at 78 k-points) to 46 s (bands at 320 k-points) on 16 vCPUs (Intel Xeon), summing to 1.7 min.", "r²SCAN single point with band energies (16 atoms, 36 k-points, bands at 1 k-point): 7 s on 4 vCPUs (Intel Xeon).", "BoltzTraP2, band interpolation and Boltzmann transport (16 atoms, 5 bands, 594 irreducible k-points): 9 s on 4 vCPUs (AMD EPYC).", "Together these used 28 vCPU-minutes."]}}